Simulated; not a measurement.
{"formula": "BeSe", "space_group": "P4/nmm", "property": "refractive index and optical absorption", "method": {"name": "r²SCAN+rVV10 by independent particles, moved to HSE06's gap, without excitons, local fields, phonons or spin–orbit coupling", "program": "dft", "known_error": "In our tests on 54 crystals with direct gaps over 1.2 eV, it missed the refractive index measured below the gap by 3% on average, while Abbe numbers were about a quarter too high, and absorption near the edge was often only half the measured."}, "notes": ["Local fields would lower the index and the absorption most for light polarised perpendicular to its layers. In our tests on four layered semiconductors, that index less the one within the layers was 0.2 to 0.6 too high, so a large birefringence may be half the real one, and a small one many times too small or of the wrong sign.", "The onsets share the error of HSE06's gap. In our tests on 150 semiconductors to which it gave 1 to 4 eV, HSE06 missed the measured gap by 0.3 eV on average, and was up to about 1 eV too narrow in ionic ones.", "The remaining notes are on the crystal's structure and ground state.", "The gap in r²SCAN+rVV10 is typically 20 to 30% too narrow, by our tests."], "caution": "Some of these results are doubtful; see the notes after them.", "values": {"refractive_index_at_long_wavelengths": 2.3, "electronic_permittivity": 5.3, "refractive_index_at_589_nm": 2.38, "refractive_index_at_589_nm_by_polarisation": {"across c": 2.42, "along c": 2.3}, "birefringence_at_long_wavelengths": 0.097, "birefringence_at_589_nm": 0.112, "abbe_number": 24, "onset_of_direct_absorption_at_1_per_μm_eV": 4.85, "onset_above_band_gap_eV": 1.35, "onset_of_direct_absorption_at_10_per_μm_eV": 5.64, "direct_absorption_at_589_nm_per_μm": 0, "efficiency_of_an_ideal_solar_cell_0.5_μm_thick_by_direct_absorption_percent": 0.1}, "measured": ["Measured on BeSe (F-43m): electronic permittivity 6.1."], "structure": {"origin_choice": 2, "cell": {"a": 3.632, "c": 5.658}, "sites": [["Be", "2a", 0.75, 0.25, 0], ["Se", "2c", 0.25, 0.25, 0.2362]], "relaxed_in": "r²SCAN+rVV10", "starting_structure": "a calculated one from the Alexandria database"}, "ground_state": {"method": "r²SCAN+rVV10", "program": "dft", "energy_above_hull_meV_per_atom": 149, "magnetic_order": "none"}, "notes_on_the_results": {"notes": ["Every transition is moved up by 0.35 eV, which makes the least direct gap 3.50 eV, as in HSE06. That is also its band gap.", "The transition across r²SCAN+rVV10's least direct gap, at Γ, is forbidden or nearly so: its Kane energy 2|p|²/m is under 0.01 eV. The first transition at that point whose mean Kane energy is 1 eV or more lies 1.82 eV higher.", "Direct absorption that is under 1 per μm, but can still matter in a thick piece, begins at the least direct gap of 3.50 eV.", "Some polarisation reaches 1 per μm at 4.51 eV, and at 5.43 eV all of them do, a spread of 0.92 eV. By axis, it is first reached at 4.51 eV across c and 5.43 eV along c.", "Up to 11 eV, the mean ε₂, smoothed by 0.1 eV, has a peak of 22 at 7.0 eV.", "Spin–orbit coupling, which is left out, narrows the least direct gap by 0.16 eV, and may move the onsets by as much.", "The remaining notes are on the crystal's structure and ground state.", "The crystal lies 149 meV per atom above another structure of this formula, one from the Materials Project in space group F-43m."]}, "run_times": {"this_property": ["HSE06 single point with band energies (4 atoms, 64 k-points, bands at 1 k-point): 6 s on 16 vCPUs (AMD EPYC).", "r²SCAN+rVV10 single point with independent-particle optics (4 atoms, 216 k-points, 34 bands, k·p interpolation between the k-points): 18 s on 4 vCPUs (AMD EPYC).", "r²SCAN+rVV10 single point with independent-particle optics (4 atoms, 216 k-points, 1 k-point for the optics, 8 empty bands): 5 s on 4 vCPUs (AMD EPYC).", "Together these used 3.1 vCPU-minutes."]}}